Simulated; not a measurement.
{"formula": "Cr3CoIr4", "space_group": "I4/mmm", "property": "altermagnetism and spin splitting", "method": {"name": "r²SCAN", "program": "dft", "known_error": "Its classing of a given order agreed with a second analysis for all 137 antiferromagnets in our tests, so it is as sure as the calculated order and structure."}, "notes": ["The values leave out spin–orbit coupling.", "The remaining notes are on the crystal's structure and ground state.", "r²SCAN puts the magnetic metals Cr, Fe and Co too low in energy beside many of their compounds, so one that has been made can seem unstable, most of all where that element is among its competing phases.", "r²SCAN can give a metal moments that are too large, or that the real one lacks, and can choose the wrong order.", "r²SCAN's large moments on Cr made several metals' volumes over 5% too large in our tests."], "values": {"is_altermagnet": false, "largest_spin_moment_within_a_sphere_μB": 2.63}, "structure": {"cell": {"a": 3.804, "c": 14.694}, "sites": [["Cr", "2a", 0, 0, 0], ["Cr", "4e", 0, 0, 0.2504], ["Co", "2b", 0, 0, 0.5], ["Ir", "8g", 0, 0.5, 0.1219]], "relaxed_in": "r²SCAN", "starting_structure": "a calculated one from the Alexandria database"}, "ground_state": {"method": "r²SCAN", "program": "dft", "energy_above_hull_meV_per_atom": 16, "magnetic_order": "antiferromagnetic"}, "notes_on_the_results": {"notes": ["In the calculated order, spins are opposed in all of the Co–Cr1 pairs at 2.69 Å and in all of the Cr2–Cr2 pairs at 2.69 Å. An element's sites are numbered as they come in the structure. The real crystal's pattern can be another.", "It isn't an altermagnet, since a translation takes one spin's atoms to the other's, which makes the two spins' bands the same at every k-point. None of the orders that were searched is one."]}}